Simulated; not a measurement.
{"stack_from_the_bottom_up": "C54 TiSi2(001) | 3 atomic planes of N-terminated TiN(111) | Mo(110)", "subject": "The electrical resistance and the adhesion of a thin crystalline layer between two conductors, as at the floor of a via in a chip's wiring.", "series": ["Mo(110) | 3 atomic planes of N-terminated TiN(111) | another conductor (what changes is that conductor, and with it the match of the lattices)", "Films of N-terminated TiN(111) between C54 TiSi2(001) and Mo(110) (what changes is the film's thickness)"], "method": {"structure": "Plane-wave PAW r²SCAN in our DFT code, at 0 K, with a smooth cutoff centred on 510 eV and no spin–orbit coupling. The slab has 257 atoms and 139 Å², with vacuum beyond it and a dipole correction. Its crystals share one plane lattice, at which each bulk was relaxed along the normal. Each lead's outer planes keep that bulk's spacing, and the upper ones move as one block. The rest was relaxed with 8 k-points in the plane and 0.2 eV of Gaussian smearing, without spin.", "search": "The learned potentials PET-MAD-XS and PET-MAD proposed forms, in 450 relaxations and short anneals. Those varied each crystal's translation and twin, and the number of each lead's atoms at its face (by whole formula units), which come from or go to its bulk. 2 of 2 independent searches ended within 0.01 J/m² of PET-MAD's lowest. r²SCAN relaxed 6 forms, and the lowest that kept both leads' crystals whole is given. The faces, their terminations and orientation, and the repeat were chosen, and not searched. The interfaces were kept sharp, so mixing and reaction weren't tried.", "resistance": "Landauer transmission at zero bias between two semi-infinite perfect crystals, from plane-wave PAW DFT in our DFT code, in r²SCAN, PBEsol and LAK (the meta-GGA of Lebeda, Aschebrock and Kümmel), all on one structure. The junction's potential comes from a slab of 483 atoms, with about 15 Å or more of each crystal, k-points that span 38 Å or more, a Gaussian smearing of 0.1 eV and no search for lower electronic states. Each crystal's potential comes from a bulk run of its own. The plane waves fade out smoothly around 510 eV in r²SCAN, 480 eV in PBEsol and 570 eV in LAK. The conductance per area, G, is averaged over the electrons' energies at 300 K, with the atoms at rest, and is summed over 38 inequivalent k-points in r²SCAN, on a fixed mesh of 12×6. With G₁ and G₂ the perfect crystals' ballistic conductances, the specific resistance is 1/G − (1/G₁ + 1/G₂)/2, a formula that takes the arriving electrons' directions to be randomised. 1 fΩ m² is 10⁻¹⁵ Ω m².", "adhesion": "The work of adhesion parts two materials. A bare lead is left with a perfect, pure face, for which any atoms come from or go to its bulk, and a film stays on its other side. Each half keeps the stack's plane lattice, and was shaken and relaxed by r²SCAN, with no search for reconstructions. The energies are single points with 14 k-points and 0.15 eV of smearing, extrapolated to none, each with a search for lower electronic states, which tries other magnetic orders in r²SCAN only. PBEsol and RPBE use r²SCAN's structures, scaled evenly to their own mean volume of the two leads."}, "checks_and_errors": {"resistance": "This method missed its lab check. On sharp joins of 27 pairs of elemental metals, the main method differed from the resistances measured in cold, mostly sputtered multilayers by a factor of 1.8 on average, with 16 too high, and several off by over threefold. A magnet counted by a quarter of the sum of its two spins' resistances. Without the 4 pairs that mix most in those samples the mean factor was 1.6. Where two pairs' measurements differ by over 75%, it ordered them rightly 83% of the time. Through a layer of h-BN it was many orders of magnitude under the one measurement, whose transferred sheet may not have been in clean contact. We found no usable measurement for a conducting liner, a residue or a compound's join. As a second code, SIESTA with TBtrans repeated 88 of our smaller junctions in PBEsol, on the same structures and by the same formula. Of those, 53 had a liner or residue, and 81 were drawn at random. It gave no result on 2 more. It hadn't finished 2 more. Our DFT code's whole resistance differed from SIESTA's by a median 1.9%, and by at most 17%.", "adhesion": "Works of adhesion missed our lab check, on 12 similar pairs, nearly all with Cu. Clean cells at 0 K differed from the measurements, most of which were made hot, by 99% of their size on average (10 too high).", "our_tests_of_these_stacks": "In 12 stacks, longer leads with refined k-points moved the resistance by under 4%, but by 9% through graphene. In eight, denser k-points moved the work by under 1%. Relaxing 4 Å more of each lead moved the work by up to 3%, and the resistance by up to 4% in six joins and by 5, 9 and 21% through three crystalline films. In 11 such stacks drawn at random, a search of twice the effort from another seed found a form over 0.01 J/m² lower once, by 0.08 J/m². The match matters more: Mo(001) | TiN(001) | Mo(001) had about three times the resistance and twice the adhesion with Mo[100] along TiN[110], atom for atom, as with their cube axes aligned, at 8:9 cells. ", "limits": "The film has no vacancies or grain boundaries, and its atoms are at rest, so it lacks a real film's own resistivity, and its resistance needn't rise with its thickness. A real liner is often amorphous, off its formula or oxidised. A small repeat has no widely spaced misfit dislocations, and fixes the crystals' orientation and strain."}, "layers_in_r²SCAN": {"lower TiSi2": {"crystal": "C54", "axes_of_its_indices_A": [4.8, 8.2, 8.5], "surface_cells": 7, "principal_strains_in_the_plane_percent": [2.5, -1.6], "strain_along_the_normal_percent": -0.4}, "TiN": {"crystal": "rock salt", "surface_cells": 18, "principal_strains_in_the_plane_percent": [2.6, -3.1], "height_from_its_lowest_atom_to_its_highest_A": 2.84, "mean_and_largest_distance_of_an_atom_from_its_crystal's_site_A": [0.13, 0.36], "least_angle_between_its_closest_rows_of_metal_or_Si_atoms_and_those_of_the_crystal_below_deg": 15}, "upper Mo": {"crystal": "bcc", "surface_cells": 20, "principal_strains_in_the_plane_percent": [0.7, -1.9], "strain_along_the_normal_percent": 0.6, "least_angle_between_its_closest_rows_of_metal_or_Si_atoms_and_those_of_the_crystal_below_deg": 0}, "atoms_added_to_the_lower_and_the_upper_lead's_perfect_face": [0, -2]}, "resistance": {"by_method": {"r²SCAN": {"specific_resistance_fOhm_m2": 3.67, "conductance_per_fOhm_m2": 0.1977, "perfect_crystal's_ballistic_conductance_per_fOhm_m2": {"lower TiSi2": 0.519, "upper Mo": 1.17}, "percent_of_channels_reflected": {"lower TiSi2": 61.9, "upper Mo": 83.1}, "percent_that_must_reflect_for_want_of_a_channel_at_the_same_wavevector_of_this_cell": {"lower TiSi2": 0.0, "upper Mo": 56.0}, "change_in_the_resistance_on_every_other_k_point_percent": 1.3}, "PBEsol": {"specific_resistance_fOhm_m2": 3.45, "conductance_per_fOhm_m2": 0.2075, "perfect_crystal's_ballistic_conductance_per_fOhm_m2": {"lower TiSi2": 0.52, "upper Mo": 1.21}, "percent_of_channels_reflected": {"lower TiSi2": 60.1, "upper Mo": 82.9}, "percent_that_must_reflect_for_want_of_a_channel_at_the_same_wavevector_of_this_cell": {"lower TiSi2": 0.0, "upper Mo": 57.0}, "change_in_the_resistance_on_every_other_k_point_percent": 0.9}, "LAK": {"specific_resistance_fOhm_m2": 3.83, "conductance_per_fOhm_m2": 0.1908, "perfect_crystal's_ballistic_conductance_per_fOhm_m2": {"lower TiSi2": 0.522, "upper Mo": 1.12}, "percent_of_channels_reflected": {"lower TiSi2": 63.4, "upper Mo": 82.9}, "percent_that_must_reflect_for_want_of_a_channel_at_the_same_wavevector_of_this_cell": {"lower TiSi2": 0.0, "upper Mo": 53.0}, "change_in_the_resistance_on_every_other_k_point_percent": 1.3}}, "range_across_methods_as_percent_of_their_mean": 10.7, "what_it_adds_to_a_via_of_10_by_10_nm_in_r²SCAN_ohm": 36.7}, "adhesion": {"lower TiSi2 | TiN": {"work_of_adhesion_J_m2": {"r²SCAN": 2.7, "PBEsol": 3.27, "RPBE": 2.04}, "work_functions_of_the_parted_faces_in_r²SCAN_eV": {"lower half": 3.7, "upper half": 6.92}}, "TiN | upper Mo": {"work_of_adhesion_J_m2": {"r²SCAN": 4.52, "PBEsol": 5.42, "RPBE": 3.71}, "work_functions_of_the_parted_faces_in_r²SCAN_eV": {"lower half": 5.72, "upper half": 4.57}}}, "other_low_forms": [{"r²SCAN_energy_over_the_given_form_J_m2": 0.013, "r²SCAN_specific_resistance_fOhm_m2": 3.84, "doubts": ["Some of these results are doubtful; see the notes after them."], "notes_on_the_results": {"doubts": ["In r²SCAN: a crystal's potential in the slab strays from its bulk's by over 0.15 eV somewhere, so the slab may be too short."]}}], "with_copper_for_comparison": {"Cu(111) | 3 atomic planes of N-terminated TiN(111) | Cu(111)": {"specific_resistance_fOhm_m2": {"r²SCAN": 2.14, "PBEsol": 1.83, "LAK": 2.37}, "work_of_adhesion_J_m2": {"r²SCAN": 3.61, "PBEsol": 3.61, "RPBE": 2.35}}}, "bonds_and_charges_in_r²SCAN": {"lower TiSi2 | TiN": {"spacing_of_the_two_first_layers_A": 1.61, "their_ranges_of_heights_A": [0.53, 0.61], "pairs_of_the_two_materials": {"Si-N": {"shortest_A": 1.77, "within_2.18_A": {"per_nm2": 11.5, "mean_A": 1.82}}, "Si-Ti": {"shortest_A": 2.79, "within_3.07_A": {"per_nm2": 7.2, "mean_A": 2.95}}, "Ti-N": {"shortest_A": 1.94, "within_2.59_A": {"per_nm2": 10.8, "mean_A": 2.2}}, "Ti-Ti": {"shortest_A": 2.74, "within_3.48_A": {"per_nm2": 10.1, "mean_A": 3.12}}}, "atoms_at_the_interface": {"lower TiSi2": {"Si": {"atoms": 14, "mean_bader_charge_e": 0.37}, "Ti": {"atoms": 7, "mean_bader_charge_e": 1.41}}, "TiN": {"N": {"atoms": 18, "mean_bader_charge_e": -1.86}}}}, "TiN | upper Mo": {"spacing_of_the_two_first_layers_A": 1.24, "their_ranges_of_heights_A": [0.27, 0.14], "pairs_of_the_two_materials": {"N-Mo": {"shortest_A": 2.04, "within_2.59_A": {"per_nm2": 38.9, "mean_A": 2.12}}, "Ti-Mo": {"shortest_A": 2.86, "within_3.48_A": {"per_nm2": 38.9, "mean_A": 3.0}}}, "atoms_at_the_interface": {"TiN": {"N": {"atoms": 18, "mean_bader_charge_e": -1.66}}, "upper Mo": {"Mo": {"atoms": 18, "mean_bader_charge_e": 0.74}}}}, "the leads' deeper relaxed planes": {"lower TiSi2": {"Si": {"atoms": 28, "mean_bader_charge_e": -0.61}, "Ti": {"atoms": 14, "mean_bader_charge_e": 1.25}}, "upper Mo": {"Mo": {"atoms": 40, "mean_bader_charge_e": 0.01}}}, "net_bader_charge_e_per_nm2": {"lower TiSi2": 11.2, "TiN": -21.0, "upper Mo": 9.8}}, "notes": ["Once it was parted at TiN | upper Mo, 4 of the film's 54 atoms moved by over 1 Å as that half relaxed, beyond any slide of the whole film. That work is counted to the partly rebuilt film, and would be larger for a whole one.", "In r²SCAN, PBEsol and LAK: a crystal's potential in the slab strays from its bulk's by over 0.15 eV somewhere, so the slab may be too short.", "r²SCAN found moments of up to 0.4 μB in the lower half of cut 1, counting the slab's far faces. The other methods' single points lost them, so those moments may be an artefact of r²SCAN."], "structure": {"about": "The relaxed slab. Its first 42 atoms and its next 40 are perfect crystal, which the lower and the upper lead continue.", "cell_A": [[8.1175, 0.0, 0.0], [-3.7439, 17.0986, 0.0], [0.0, 0.0, 36.0]], "atoms_A": [["Si", 2.825, 4.888, 8.63], ["Si", 2.915, 9.773, 8.63], ["Si", 3.005, 14.659, 8.63], ["Si", 6.839, 2.445, 8.63], ["Si", -1.188, 7.331, 8.63], ["Si", -1.099, 12.216, 8.63], ["Si", 2.735, 0.003, 8.63], ["Si", 1.368, 2.44, 8.63], ["Si", 1.458, 7.325, 8.63], ["Si", 1.548, 12.211, 8.63], ["Si", 5.382, -0.003, 8.63], ["Si", 5.472, 4.883, 8.63], ["Si", 5.562, 9.768, 8.63], ["Si", -2.465, 14.653, 8.63], ["Ti", 0.09, 4.885, 8.638], ["Ti", 0.18, 9.771, 8.638], ["Ti", 0.27, 14.656, 8.638], ["Ti", 4.104, 2.443, 8.638], ["Ti", 4.194, 7.328, 8.638], ["Ti", 4.284, 12.213, 8.638], ["Ti", 0.0, 0.0, 8.638], ["Si", 3.42, 3.661, 6.508], ["Si", 3.51, 8.547, 6.508], ["Si", 3.6, 13.432, 6.508], ["Si", 7.434, 1.219, 6.508], ["Si", -0.594, 6.104, 6.508], ["Si", -0.504, 10.989, 6.508], ["Si", -0.414, 15.875, 6.508], ["Si", 0.773, 3.667, 6.508], ["Si", 0.863, 8.552, 6.508], ["Si", 0.953, 13.437, 6.508], ["Si", 4.787, 1.224, 6.508], ["Si", 4.877, 6.109, 6.508], ["Si", 4.967, 10.995, 6.508], ["Si", -3.06, 15.88, 6.508], ["Ti", 2.142, 6.107, 6.5], ["Ti", 2.232, 10.992, 6.5], ["Ti", 2.322, 15.877, 6.5], ["Ti", 6.156, 3.664, 6.5], ["Ti", -1.872, 8.549, 6.5], ["Ti", -1.782, 13.435, 6.5], ["Ti", 2.052, 1.221, 6.5], ["Mo", 5.786, 3.709, 27.058], ["Mo", 3.725, 1.999, 27.058], ["Mo", 1.664, 0.289, 27.058], ["Mo", 3.977, 15.678, 27.058], ["Mo", 1.916, 13.968, 27.058], ["Mo", -0.145, 12.258, 27.058], ["Mo", -2.206, 10.548, 27.058], ["Mo", 3.851, 8.838, 27.058], ["Mo", 1.79, 7.128, 27.058], ["Mo", -0.271, 5.419, 27.058], ["Mo", 4.819, 6.274, 27.058], ["Mo", 2.758, 4.564, 27.058], ["Mo", 0.697, 2.854, 27.058], ["Mo", 6.753, 1.144, 27.058], ["Mo", 0.949, 16.533, 27.058], ["Mo", -1.112, 14.823, 27.058], ["Mo", 4.944, 13.113, 27.058], ["Mo", 2.884, 11.403, 27.058], ["Mo", 0.823, 9.693, 27.058], ["Mo", -1.238, 7.983, 27.058], ["Mo", 7.3, 3.281, 29.299], ["Mo", 5.239, 1.571, 29.299], ["Mo", -0.565, 16.96, 29.299], ["Mo", -2.626, 15.25, 29.299], ["Mo", 3.43, 13.54, 29.299], ["Mo", 1.369, 11.831, 29.299], ["Mo", -0.691, 10.121, 29.299], ["Mo", 5.365, 8.411, 29.299], ["Mo", 3.304, 6.701, 29.299], ["Mo", 1.244, 4.991, 29.299], ["Mo", 6.333, 5.846, 29.299], ["Mo", 4.272, 4.136, 29.299], ["Mo", 2.211, 2.426, 29.299], ["Mo", 0.15, 0.716, 29.299], ["Mo", 2.463, 16.105, 29.299], ["Mo", 0.402, 14.395, 29.299], ["Mo", -1.659, 12.686, 29.299], ["Mo", 4.398, 10.976, 29.299], ["Mo", 2.337, 9.266, 29.299], ["Mo", 0.276, 7.556, 29.299], ["Si", -0.385, 15.959, 14.917], ["Si", 2.731, 3.556, 14.979], ["Si", 3.706, 8.786, 15.321], ["Si", 3.596, 13.357, 14.916], ["Si", 7.688, 0.748, 14.924], ["Si", -0.802, 6.044, 15.035], ["Si", -0.148, 10.802, 15.033], ["Si", -3.015, 15.723, 14.926], ["Si", 0.339, 3.924, 15.064], ["Si", 0.926, 8.595, 15.031], ["Si", 0.803, 13.794, 14.965], ["Si", 5.211, 1.144, 14.881], ["Si", 4.569, 5.819, 15.353], ["Si", 5.138, 11.32, 15.02], ["Ti", 2.055, 1.047, 15.193], ["Ti", 1.908, 6.001, 15.038], ["Ti", 2.409, 11.153, 15.257], ["Ti", 2.384, 15.854, 14.818], ["Ti", 5.97, 3.611, 15.112], ["Ti", -1.732, 8.636, 15.042], ["Ti", -1.741, 13.517, 15.072], ["Si", 2.762, 2.343, 12.897], ["Si", 2.863, 7.353, 13.001], ["Si", 2.995, 12.189, 12.875], ["Si", 3.072, 17.059, 12.711], ["Si", 6.812, 4.817, 12.905], ["Si", -1.083, 9.767, 12.833], ["Si", -1.008, 14.656, 12.825], ["Si", 1.337, 0.002, 12.851], ["Si", 1.3, 4.894, 12.806], ["Si", 1.562, 9.864, 12.965], ["Si", 1.612, 14.672, 12.727], ["Si", 5.354, 2.486, 12.861], ["Si", 5.488, 7.31, 12.947], ["Si", -2.461, 12.272, 12.863], ["Ti", 0.005, 2.414, 12.973], ["Ti", 0.107, 7.329, 12.974], ["Ti", 0.259, 12.252, 12.957], ["Ti", 4.087, 0.031, 12.867], ["Ti", 4.027, 4.855, 13.07], ["Ti", 4.332, 9.769, 13.064], ["Ti", 4.333, 14.632, 12.819], ["Si", 3.346, 1.216, 10.735], ["Si", 3.437, 6.121, 10.838], ["Si", 3.585, 10.939, 10.805], ["Si", 3.682, 15.857, 10.704], ["Si", -0.664, 3.661, 10.789], ["Si", -0.543, 8.538, 10.783], ["Si", -0.423, 13.418, 10.766], ["Si", 0.717, 1.236, 10.784], ["Si", 0.803, 6.137, 10.773], ["Si", 0.945, 10.986, 10.795], ["Si", 0.982, 15.887, 10.724], ["Si", 4.8, 3.726, 10.786], ["Si", 4.937, 8.539, 10.826], ["Si", 5.042, 13.415, 10.737], ["Ti", 2.074, 3.648, 10.764], ["Ti", 2.198, 8.548, 10.81], ["Ti", 2.314, 13.403, 10.721], ["Ti", 6.083, 1.254, 10.735], ["Ti", 6.176, 6.112, 10.784], ["Ti", -1.792, 10.992, 10.76], ["Ti", -1.729, 15.879, 10.725], ["N", -1.661, 9.225, 16.897], ["N", 3.514, 9.99, 16.697], ["N", 0.667, 11.068, 16.668], ["N", -2.276, 11.988, 16.598], ["N", 2.99, 12.945, 16.601], ["N", 0.023, 13.807, 16.609], ["N", -2.808, 14.907, 16.559], ["N", 2.329, 15.779, 16.758], ["N", -0.606, 16.787, 16.55], ["N", 0.306, 0.804, 16.604], ["N", 5.349, 1.821, 16.513], ["N", 2.588, 2.66, 16.557], ["N", -0.415, 3.584, 16.679], ["N", 4.854, 4.64, 16.699], ["N", 1.872, 5.452, 16.928], ["N", -1.047, 6.423, 16.782], ["N", 4.12, 7.308, 16.318], ["N", 1.254, 8.241, 16.75], ["Ti", -0.486, 7.975, 17.893], ["Ti", 4.774, 8.977, 17.94], ["Ti", 1.82, 9.847, 17.903], ["Ti", -1.049, 10.802, 17.901], ["Ti", 4.149, 11.717, 17.781], ["Ti", 1.244, 12.688, 17.746], ["Ti", -1.661, 13.619, 17.81], ["Ti", 3.523, 14.574, 17.752], ["Ti", 0.61, 15.578, 17.734], ["Ti", -2.324, 16.497, 17.758], ["Ti", 6.621, 0.392, 17.479], ["Ti", 3.683, 1.331, 17.674], ["Ti", 0.762, 2.308, 17.79], ["Ti", 5.967, 3.234, 17.844], ["Ti", 3.083, 4.192, 17.855], ["Ti", 0.161, 5.145, 17.937], ["Ti", 5.409, 6.07, 18.03], ["Ti", 2.363, 7.022, 17.947], ["N", 0.158, 9.591, 19.114], ["N", 5.378, 10.547, 19.083], ["N", 2.48, 11.494, 19.002], ["N", -0.412, 12.45, 19.023], ["N", 4.771, 13.347, 18.988], ["N", 1.83, 14.302, 18.972], ["N", -1.094, 15.247, 18.95], ["N", 4.069, 16.212, 18.901], ["N", 4.933, 0.055, 18.894], ["N", 1.983, 0.986, 18.917], ["N", 7.142, 1.88, 18.951], ["N", 4.235, 2.838, 19.005], ["N", 1.28, 3.808, 19.086], ["N", 6.491, 4.773, 19.125], ["N", 3.582, 5.753, 19.118], ["N", 0.718, 6.746, 19.15], ["N", 5.916, 7.692, 19.162], ["N", 3.04, 8.63, 19.117], ["Mo", 2.907, 4.55, 22.617], ["Mo", 0.839, 2.851, 22.549], ["Mo", 6.839, 1.134, 22.51], ["Mo", 0.955, 16.517, 22.507], ["Mo", -1.179, 14.807, 22.526], ["Mo", 4.82, 13.115, 22.57], ["Mo", 2.729, 11.418, 22.596], ["Mo", 0.696, 9.705, 22.627], ["Mo", -1.244, 7.969, 22.644], ["Mo", 4.928, 6.248, 22.662], ["Mo", 1.84, 7.105, 22.667], ["Mo", -0.143, 5.397, 22.651], ["Mo", 5.932, 3.699, 22.588], ["Mo", 3.842, 1.989, 22.532], ["Mo", 1.712, 0.279, 22.502], ["Mo", 3.944, 15.661, 22.511], ["Mo", 1.821, 13.957, 22.545], ["Mo", -0.29, 12.266, 22.591], ["Mo", 5.758, 10.561, 22.616], ["Mo", 3.768, 8.845, 22.63], ["Mo", 4.319, 4.106, 24.845], ["Mo", 2.258, 2.407, 24.813], ["Mo", 0.18, 0.711, 24.792], ["Mo", 2.463, 16.113, 24.791], ["Mo", 0.373, 14.416, 24.806], ["Mo", -1.702, 12.711, 24.822], ["Mo", 4.358, 11.001, 24.836], ["Mo", 2.315, 9.279, 24.842], ["Mo", 0.273, 7.549, 24.856], ["Mo", 6.362, 5.817, 24.859], ["Mo", 3.317, 6.682, 24.855], ["Mo", 1.286, 4.957, 24.852], ["Mo", 7.35, 3.253, 24.827], ["Mo", 5.279, 1.557, 24.803], ["Mo", -0.549, 16.96, 24.793], ["Mo", -2.64, 15.267, 24.797], ["Mo", 3.392, 13.563, 24.813], ["Mo", 1.328, 11.856, 24.829], ["Mo", -0.724, 10.14, 24.84], ["Mo", 5.35, 8.414, 24.845], ["Mo", 3.092, 13.098, 20.24], ["Mo", 0.151, 14.052, 20.249], ["Mo", -2.786, 14.975, 20.216], ["Mo", 2.396, 15.9, 20.199], ["Mo", -0.544, 16.832, 20.195], ["Mo", 0.262, 0.636, 20.205], ["Mo", 5.413, 1.566, 20.239], ["Mo", 2.51, 2.493, 20.241], ["Mo", -0.529, 3.403, 20.323], ["Mo", 4.742, 4.379, 20.299], ["Mo", 1.845, 5.335, 20.309], ["Mo", -0.97, 6.328, 20.303], ["Mo", 4.224, 7.286, 20.327], ["Mo", 1.395, 8.295, 20.335], ["Mo", -1.503, 9.266, 20.305], ["Mo", 3.701, 10.239, 20.27], ["Mo", 0.825, 11.211, 20.274], ["Mo", -2.095, 12.166, 20.285]]}, "run_times": ["r²SCAN relaxation of a bulk crystal, in our DFT code, 3 runs (1 to 6 atoms): 5 to 27 s each on 8 vCPUs (AMD EPYC).", "r²SCAN relaxation of the bulk crystals on their common plane lattice, in our DFT code (6 atoms): 107 s on 16 vCPUs (AMD EPYC).", "search for the stack's forms with the learned potentials PET-MAD-XS and PET-MAD, 2 runs (257 atoms): 2,010 to 3,185 s each on 16 vCPUs (AMD EPYC).", "r²SCAN relaxation of the stack, in our DFT code, 6 runs (251 to 257 atoms): 1,421 to 4,729 s each on 32 vCPUs (AMD EPYC, Intel Xeon).", "r²SCAN single point of a strained bulk crystal, in our DFT code, 2 runs (1 to 6 atoms): 35 to 81 s each on 16 vCPUs (AMD EPYC).", "r²SCAN single point, in our DFT code, 6 runs (100 to 257 atoms): 71 to 256 s each on one H100.", "r²SCAN relaxation of one of the parted halves, in our DFT code, 2 runs (100 to 105 atoms): 485 to 511 s each on 16 vCPUs (AMD EPYC, Intel Xeon).", "r²SCAN single point, in our DFT code (105 atoms): 5,506 s on 16 vCPUs (Intel Xeon).", "r²SCAN relaxation of one of the parted halves, in our DFT code, 3 runs (105 to 159 atoms): 27 to 36 s each on one H100.", "PBEsol relaxation of a bulk crystal, in our DFT code (6 atoms): 28 s on 16 vCPUs (AMD EPYC).", "PBEsol relaxation of a bulk crystal, in our DFT code (1 atoms): 5 s on 8 vCPUs (AMD EPYC).", "PBEsol single point, in our DFT code, 5 runs (100 to 257 atoms): 25 to 64 s each on one H100.", "RPBE relaxation of a bulk crystal, in our DFT code (6 atoms): 38 s on 16 vCPUs (AMD EPYC).", "RPBE relaxation of a bulk crystal, in our DFT code (1 atoms): 5 s on 8 vCPUs (AMD EPYC).", "RPBE single point, in our DFT code, 5 runs (100 to 257 atoms): 32 to 67 s each on one H100.", "r²SCAN single point, in our DFT code, in which at least one calculation stopped for want of memory: 504 s on 16 vCPUs (AMD EPYC).", "PBEsol single point, in our DFT code, in which at least one calculation stopped for want of memory: 271 s on 16 vCPUs (Intel Xeon 6975P-C).", "RPBE single point, in our DFT code, in which at least one calculation stopped for want of memory: 394 s on 16 vCPUs (Intel Xeon).", "PBEsol single point of a strained bulk crystal, in our DFT code (1 atoms): 46 s on 16 vCPUs (AMD EPYC).", "RPBE single point of a strained bulk crystal, in our DFT code (1 atoms): 34 s on 16 vCPUs (AMD EPYC).", "r²SCAN transmission in our DFT code, 2 runs (483 atoms): 496 to 545 s each on one H100.", "PBEsol transmission in our DFT code (483 atoms): 479 s on one H100.", "LAK transmission in our DFT code (483 atoms): 680 s on one H100."]}